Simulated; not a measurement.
{"formula": "Y4PtBi", "space_group": "P2_1/m", "property": "Bader charges", "method": {"name": "r²SCAN, with Bader's analysis of the density", "program": "our DFT code", "known_error": "In our tests on over 100 crystals, our DFT code's and VASP's mean charges of an element differed by 0.01 e in the median, and by about 0.3 e at most, in perchlorates, where our DFT code's match a calculation with all the electrons."}, "notes": ["Sites are numbered by element in the order of the structure's list, and are given only where an element's atoms differ by 0.05 e or more.", "A Bader charge is not an oxidation state: in a salt it's usually smaller, and in an alloy it also counts how the atoms share the space.", "Our own script averages the atoms' charges, and gives any maximum of the density on a bond between two like atoms of a non-metal or metalloid to those atoms.", "Electrons between the atoms, as in an electride, count as an atom's unless the density has a maximum there.", "The values leave out spin–orbit coupling."], "structure": {"cell": {"a": 6.235, "b": 6.641, "c": 8.761, "beta": 109.88}, "sites": [["Y", "2e", 0.0627, 0.25, 0.3988], ["Y", "2e", 0.1011, 0.25, 0.8884], ["Y", "4f", 0.4953, 0.0006, 0.2963], ["Pt", "2e", 0.7679, 0.25, 0.5714], ["Bi", "2e", 0.6992, 0.25, 0.0443]], "relaxed_in": "r²SCAN", "starting_structure": "a calculated one from the Alexandria database"}, "values": {"mean_charges_e": {"Y": 1.26, "Pt": -3.06, "Bi": -1.97}, "charges_of_unlike_sites_e": {"Y1": 1.46, "Y2": 1.51, "Y3": 1.03}, "mean_basin_volumes_Å3": {"Y": 21.1, "Pt": 40.5, "Bi": 45.5}}, "ground_state": {"method": "r²SCAN", "program": "our DFT code", "energy_above_hull_meV_per_atom": 64, "magnetic_order": "antiferromagnetic"}, "notes_on_the_results": {"notes": ["The remaining notes are on the crystal's structure and ground state.", "Each spin is spread over several atoms or lies between them. The spin density's absolute value adds up to 0.83 μB per formula unit, and the moments within atomic spheres, without their signs, to 0.19. The state that counts as parallel spins has a net moment of 0.30 μB per formula unit, though part of that state's own spin density is opposed, so that its absolute value adds up to 0.46. DFT often gives a metal weak moments that the real one lacks, so this one's may not be real."]}, "run_times": {"this_property": ["Our DFT code, r²SCAN single point with Bader charges (24 atoms, 144 k-points, spin-polarised): 6.5 min on 16 vCPUs (Intel Xeon)."]}}